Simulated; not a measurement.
{"formula": "FeCr(PO4)2", "space_group": "R3", "property": "orbital make-up of the electronic states", "method": {"name": "r²SCAN+U (U = 2.5 eV on Fe and 1 eV on Cr), with Löwdin's projections of the states", "program": "our DFT code", "known_error": "In our tests on eleven compounds of Cr to Ni, VASP's U, which acts on other orbitals than our DFT code's, gave the d states 1 to 9 points more of the valence edge, in one made the lowest empty state another band's, and moved the d states' centre up by up to 0.4 eV and the anion's p down by up to 0.6 in the five where those were compared, while another choice of orbitals often changes a share by 10 to 60% of itself."}, "notes": ["Our DFT code projects the states on free atoms' orbitals, made orthogonal by Löwdin's method, and our own script averages over energy, so counts and shares are approximate.", "A shell's centre is the mean energy of the middle 80% of its filled states, over all its element's atoms, and its marks are the means around their 10% and 90% points. Its count includes its share of the bonds, so a formally empty shell has one too.", "What a shell has below the lowest energy that is counted, as in the 2s bands of N, O and F, is left out, so its count can be short.", "Energies are from the valence-band top, and states are counted down to −12 eV. A shell may have gaps between its marks, so its centre is a mean and needn't be a level. Weight in a distant band can pull a mark far out, and the centre too.", "The U lowers the filled states of the shell that it acts on and raises the empty ones, so these figures depend on its size.", "The shares of the highest filled and the lowest empty state are means over any states that are degenerate with them. Those within 0.3 eV can differ, since a flatter band nearby can outweigh that state.", "The rest of the states lies in shells that aren't named, such as most elements' outer s, or in no orbital, as between the atoms. Most metals' empty p shells aren't projected on, so their neighbours' counts and shares take in part of that weight.", "The remaining notes are on the crystal's structure and ground state.", "In our tests on oxides, the gap in r²SCAN with a U missed measured ones by 0.5 eV on average, and was about as often too wide as too narrow.", "r²SCAN+U can choose the wrong magnetic order, or give one to a crystal that really has none."], "values": {"filled_shells": {"Fe 3d": {"electrons_per_atom": 5.6, "centre_eV": -6.09, "lower_mark_eV": -8.2, "upper_mark_eV": -2.2}, "Cr 3d": {"electrons_per_atom": 4.0, "centre_eV": -2.79, "lower_mark_eV": -6.3, "upper_mark_eV": -0.4}, "P 3p": {"electrons_per_atom": 1.0, "centre_eV": -5.83, "lower_mark_eV": -7.7, "upper_mark_eV": -2.8}, "O 2p": {"electrons_per_atom": 5.1, "centre_eV": -3.62, "lower_mark_eV": -7.5, "upper_mark_eV": -1.0}}, "shares_within_0.3_eV_of_the_valence_band_top_percent": {"O 2p": 47, "Cr 3d": 47, "P 3p": 1, "Fe 3d": 1, "the rest": 3}, "shares_within_0.3_eV_of_the_conduction_band_bottom_percent": {"Cr 3d": 48, "Fe 3d": 29, "O 2p": 14, "P 3p": 1, "the rest": 8}, "shares_of_the_highest_filled_state_percent": {"O 2p": 49, "Cr 3d": 46, "P 3p": 1, "Fe 3d": 1, "the rest": 3}, "shares_of_the_lowest_empty_state_percent": {"Cr 3d": 63, "O 2p": 14, "Fe 3d": 11, "P 3p": 2, "the rest": 10}, "other_spins_edge_below_the_valence_band_top_eV": 0.61, "other_spins_edge_above_the_conduction_band_bottom_eV": 0.07, "top_and_bottom_have_opposite_spins": true}, "structure": {"cell": {"a": 8.532, "c": 19.987}, "sites": [["Fe", "3a", 0, 0, 0], ["Fe", "3a", 0, 0, 0.2078], ["Fe", "3a", 0, 0, 0.5005], ["Cr", "3a", 0, 0, 0.3537], ["Cr", "3a", 0, 0, 0.7126], ["Cr", "3a", 0, 0, 0.8549], ["P", "9b", 0.0002, 0.7003, 0.1035], ["P", "9b", 0.0365, 0.3692, 0.2712], ["O", "9b", 0.0102, 0.2021, 0.6663], ["O", "9b", 0.0077, 0.1752, 0.283], ["O", "9b", 0.0097, 0.8038, 0.166], ["O", "9b", 0.0064, 0.8332, 0.7822], ["O", "9b", 0.14, 0.4591, 0.2081], ["O", "9b", 0.1397, 0.6802, 0.7081], ["O", "9b", 0.1668, 0.4897, 0.5922], ["O", "9b", 0.1663, 0.6745, 0.0915]], "relaxed_in": "r²SCAN+U (U = 2.5 eV on Fe and 1 eV on Cr)", "starting_structure": "a calculated one from the Materials Project"}, "ground_state": {"method": "r²SCAN+U", "program": "our DFT code", "energy_above_hull_meV_per_atom": 44, "magnetic_order": "ferrimagnetic"}, "run_times": {"this_property": ["Our DFT code, r²SCAN+U single point with density of states (36 atoms, 4×4×4 k-mesh, 8×8×8 k-mesh for the density of states, spin-polarised): 9.4 min on 16 vCPUs (Intel Xeon)."]}}